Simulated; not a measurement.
{"formula": "BaSn3Sb4", "space_group": "Pnma", "property": "Mössbauer parameters", "of": {"nucleus": "121Sb"}, "method": {"name": "r²SCAN+rVV10", "program": "dft", "known_error": "In our tests its isomer shifts missed 16 measured ones by 0.5 mm/s on average, and its quadrupole couplings missed 83 measured ones of various elements, three of them Sb's, by 10% in the median."}, "notes": ["The parameters are for atoms at rest. Velocities are for the γ ray of 37.13 keV. The coupling is eQVzz, for the ground level's tabulated quadrupole moment Q of −543 mb (Stone, IAEA, INDC(NDS)-0833, 2021). A site's number counts its element's sites in the structure's order.", "The isomer shift is against InSb, from the density at the nucleus by a straight line that is fitted to the measured shifts of 16 sites. In our tests that line put InSb itself at +0.47 mm/s, and not at zero. How well it ranks similar crystals hasn't been tested.", "Spin–orbit coupling is left out, which can move the gradients at and beside Sn and Sb. In our tests it moved some heavy elements' by next to nothing, and Bi's in Bi₂Se₃ by over half.", "Where the asymmetry is near 1, the signs and Vzz's axis say little."], "caution": "The crystal's structure or ground state is in some doubt; see the notes after the results.", "structure": {"cell": {"a": 10.264, "b": 4.403, "c": 23.889}, "sites": [["Ba", "4c", 0.0555, 0.25, 0.1314], ["Sn", "4c", 0.2695, 0.25, 0.2509], ["Sn", "4c", 0.3488, 0.25, 0.0112], ["Sn", "4c", 0.4654, 0.25, 0.8491], ["Sb", "4c", 0.0452, 0.25, 0.764], ["Sb", "4c", 0.0721, 0.25, 0.9738], ["Sb", "4c", 0.199, 0.25, 0.59], ["Sb", "4c", 0.2014, 0.25, 0.3705]], "relaxed_in": "r²SCAN+rVV10", "starting_structure": "a guess, made by putting other elements into another crystal's structure, and relaxing or resizing it with learned potentials"}, "values": {"sites": {"Sb1": {"isomer_shift_mm_per_s": -0.24, "quadrupole_coupling_mm_per_s": -6.12, "Vzz_1e21_V_per_m2": 14.0, "asymmetry": 0.95, "Vzz_axis": "at 27° to its shortest bond (to Sn)"}, "Sb2": {"isomer_shift_mm_per_s": -1.33, "quadrupole_coupling_mm_per_s": 15.72, "Vzz_1e21_V_per_m2": -35.9, "asymmetry": 0.17, "Vzz_axis": "at 83° to its shortest bond (to Sb)"}, "Sb3": {"isomer_shift_mm_per_s": -0.25, "quadrupole_coupling_mm_per_s": -7.67, "Vzz_1e21_V_per_m2": 17.5, "asymmetry": 0.82, "Vzz_axis": "towards a neighbouring Sn"}, "Sb4": {"isomer_shift_mm_per_s": -1.15, "quadrupole_coupling_mm_per_s": -5.27, "Vzz_1e21_V_per_m2": 12.0, "asymmetry": 0.51, "Vzz_axis": "along b"}}, "mean_isomer_shift_mm_per_s": -0.74}, "ground_state": {"method": "r²SCAN+rVV10", "program": "dft", "energy_above_hull_meV_per_atom": 0, "magnetic_order": "none"}, "notes_on_the_results": {"notes": ["By Löwdin's projections, Sb1's valence shell holds 1.58 s and 3.48 p electrons, of which the p orbital along the axis of Vzz holds 1.07 electrons, and the two across it 1.20 each on average; Sb2's valence shell holds 1.66 s and 3.31 p electrons, of which the p orbital along the axis of Vzz holds 1.34 electrons, and the two across it 0.99 each on average; Sb3's valence shell holds 1.58 s and 3.48 p electrons, of which the p orbital along the axis of Vzz holds 1.04 electrons, and the two across it 1.22 each on average. These counts move charge from anions to cations, so they compare only between sites with like neighbours, and to about 0.03 electron. In our tests such counts followed large changes of a gradient, but not always those of about 10%. In a few test crystals an s electron was worth about −19 mm/s of shift, and a p electron +1.", "The remaining notes are on the crystal's structure and ground state.", "The ground state's bands, in r²SCAN+rVV10, touch or overlap only slightly, and that functional can close a real gap."]}, "run_times": {"this_property": ["r²SCAN+rVV10 single point with electric field gradients, 2 runs (32 atoms): 37 s (48 k-points) and 64 s (108 k-points) on 16 vCPUs (Intel Xeon).", "r²SCAN+rVV10 single point (32 atoms, 96 k-points): 2.5 min on 16 vCPUs (Intel Xeon).", "Together these used 67 vCPU-minutes."]}}